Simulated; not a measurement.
{"formula": "KPrSiS4", "space_group": "P2_1", "property": "surface energy and band edges", "of": {"face": "(0 0 1)", "termination": "K, with S at 0.74 Å beneath it as cut"}, "method": {"name": "r²SCAN+rVV10 on a slab, with HSE06 for the band edges that are marked so", "program": "our DFT code", "known_error": "In our tests on ten faces, ionisation energies were on average 0.4 eV off in HSE06 and 0.8 in r²SCAN, and up to 1.1 and 1.7 too low (MgO), and seven faces' affinities 0.3 and 0.4 eV off on average, and up to 0.9 and 1.2; the surface energy is untested."}, "notes": ["The cut breaks 13.9 K–S (3.22 to 3.43 Å) bonds per nm², for the two new faces together.", "The band edges leave out the 4f levels of Pr, which may really lie in the gap and set the ionisation energy or the affinity.", "The slab is bare and stoichiometric. A learned potential (PET-OMat) chose its cut and starting positions, from which r²SCAN+rVV10 relaxed it, with its middle held. A reconstruction may have been missed.", "The remaining notes are on the crystal's structure and ground state.", "Pr is calculated as trivalent, with its 4f electrons held in the core, so their moment and levels are left out. Its PAW file is pslibrary's, regenerated with an added f projector that was set by agreement with VASP.", "The gap in r²SCAN+rVV10 is usually too narrow, but the 4f levels that are left out, above all Pr's and Tb's, can really lie inside a wide gap, and make the real one narrower still."], "structure": {"cell": {"a": 6.523, "b": 6.617, "c": 8.574, "beta": 107.72}, "sites": [["K", "2a", 0.2223, 0, 0.4324], ["Pr", "2a", 0.2706, 0.0132, 0.9487], ["Si", "2a", 0.2864, 0.4885, 0.1879], ["S", "2a", 0.0917, 0.4878, 0.3423], ["S", "2a", 0.1018, 0.456, 0.9367], ["S", "2a", 0.4834, 0.7506, 0.2221], ["S", "2a", 0.4847, 0.75, 0.7655]], "relaxed_in": "r²SCAN+rVV10", "starting_structure": "a calculated one from the Open Quantum Materials Database", "slab": {"atoms": 42, "thickness_A": 24.5, "surface_cell": {"a": 6.52, "b": 6.62, "gamma": 90.0}}}, "values": {"surface_energy_J_per_m2": 0.26, "ionisation_energy_eV": 4.6, "electron_affinity_eV": 1.66, "ionisation_energy_hse06_eV": 4.98, "electron_affinity_hse06_eV": 1.42, "gap_at_face_eV": 2.94, "tensile_surface_stress_averaged_over_directions_N_per_m": 0.1, "outer_atoms_move_out_from_slab_middle_A": {"K": -0.21}}, "ground_state": {"method": "r²SCAN+rVV10", "program": "our DFT code", "energy_above_hull_meV_per_atom": 0, "magnetic_order_without_4f_moments": "none"}, "run_times": {"this_property": ["The learned potential PET-OMat, first guess at the structure, which DFT may not use (14 atoms): 11 s on 4 vCPUs (AMD EPYC).", "The learned potential PET-OMat, screening and relaxations of candidate slabs, 4 runs (at most 128 atoms): from 42 s (1 face) to 6.3 min (13 faces) on 16 vCPUs, summing to 11 min.", "Our DFT code, r²SCAN+rVV10 relaxation in a fixed cell, 6 runs (cell with vacuum): from 18 s (42 atoms, 9 k-points, 2 steps) to 88 s (112 atoms, 3 k-points, 6 steps) on 16 vCPUs (AMD EPYC), summing to 3.8 min.", "Our DFT code, r²SCAN+rVV10 single point, 10 runs: from 10 s (28 atoms, 20 k-points) to 62 s (112 atoms, 4 k-points, cell with vacuum) on 16 vCPUs (AMD EPYC), summing to 4.8 min.", "Our DFT code, r²SCAN+rVV10 single point, 6 runs: from 10 s (14 atoms, 48 k-points) to 27 s (28 atoms, 4 k-points, cell with vacuum) on 4 vCPUs (AMD EPYC), summing to 1.7 min.", "Our DFT code, r²SCAN+rVV10 single point with band energies, 3 runs (cell with vacuum): from 34 s (42 atoms, 12 k-points, bands at 14 k-points) to 3.0 min (112 atoms, 4 k-points, bands at 10 k-points) on 16 vCPUs (AMD EPYC), summing to 4.2 min.", "Our DFT code, r²SCAN+rVV10 single point with band energies (14 atoms, 24 k-points, bands at 1 k-point): 8 s on 4 vCPUs (AMD EPYC).", "Our DFT code, HSE06 single point with band energies (14 atoms, 24 k-points, bands at 3 k-points): 2.2 min on 16 vCPUs (AMD EPYC).", "Our DFT code, HSE06 single point, 2 runs (28 atoms, 4 k-points, cell with vacuum): 7.9 to 9.3 min each on 16 vCPUs (AMD EPYC).", "Our DFT code, HSE06 single point (70 atoms, 2 k-points, cell with vacuum): 39 min on 32 vCPUs (AMD EPYC).", "Together these used 32 vCPU-hours.", "These runs were for 5 cuts of its faces together."]}}